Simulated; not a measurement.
{"formula": "SrAl2O4", "space_group": "P6_3", "property": "effective masses", "method": {"name": "r²SCAN without spin–orbit coupling or phonons, as the bare bands' conductivity masses, averaged over each edge's carriers at 300 K", "program": "The DFT code and BoltzTraP2 26.3.1"}, "notes": ["A carrier's mass is the harmonic mean over directions.", "The distance to the next band is the least at one k-point, among the states within 0.1 eV of the edge.", "The remaining notes are on the crystal's structure and ground state.", "A real form can lie above another if it is made at high pressure or temperature. DFT can also misrank two forms, as r²SCAN puts rutile above anatase, and hcp Co above bcc.", "The gap in r²SCAN is typically 20 to 30% too narrow, by our tests."], "caution": "Some of these results are doubtful; see the notes after them.", "values": {"electron_mass_mₑ": 0.44, "electron_masses_by_direction_mₑ": {"in the ab plane": 0.44, "along c": 0.44}, "electron_density_of_states_mass_mₑ": 0.43, "effective_density_of_conduction_states_at_300_K_per_cm3": 7.2e+18, "conduction_bottom_at": "Γ", "distance_to_the_next_conduction_band_eV": 2.03, "hole_mass_mₑ": 4.8, "hole_masses_by_direction_mₑ": {"in the ab plane": 9.5, "along c": 2.4}, "hole_density_of_states_mass_mₑ": 4.5, "effective_density_of_valence_states_at_300_K_per_cm3": 2.4e+20, "valence_top_at": "Γ", "distance_to_the_next_valence_band_eV": 0.0}, "structure": {"cell": {"a": 8.903, "c": 8.402}, "sites": [["Sr", "2a", 0, 0, 0], ["Sr", "2b", "1/3", "2/3", 0.0166], ["Sr", "2b", "1/3", "2/3", 0.4787], ["Al", "6c", 0.016, 0.3392, 0.3125], ["Al", "6c", 0.02, 0.3364, 0.7049], ["O", "6c", 0.0937, 0.5515, 0.2401], ["O", "6c", 0.0945, 0.3676, 0.5083], ["O", "6c", 0.1112, 0.2309, 0.2207], ["O", "6c", 0.2083, 0.4183, 0.8214]], "relaxed_in": "r²SCAN", "starting_structure": "a calculated one from the Materials Project"}, "ground_state": {"method": "r²SCAN", "program": "dft", "energy_above_hull_meV_per_atom": 7, "magnetic_order": "none"}, "notes_on_the_results": {"notes": ["The remaining notes are on the crystal's structure and ground state.", "The crystal lies 7 meV per atom above another structure of this formula, a measured one (COD 2002284) in space group P2_1."], "on_the_method": {"known_error": "We have no test on bands as narrow as its holes', whose masses depend strongly on the functional, and whose real carriers often hop as small polarons, while in our tests the electrons' masses of 12 semiconductors were 8% off HSE06's."}}, "run_times": {"this_property": ["r²SCAN single point with band energies, 5 runs (42 atoms, 3×3×3 k-mesh): from 24 s (bands at 15 k-points) to 5.0 min (bands at 320 k-points) on 16 vCPUs, summing to 12 min.", "BoltzTraP2, band interpolation and Boltzmann transport (42 atoms, 11 bands, 130 irreducible k-points): 4 s on 4 vCPUs (AMD EPYC).", "Together these used 3.2 vCPU-hours."]}}